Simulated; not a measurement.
{"formula": "LaPd4S2", "space_group": "P4_2/mnm", "property": "optical response and colour of a metal", "method": {"name": "r²SCAN", "program": "dft", "known_error": "In our tests on 21 metals, its reflectance near 633 nm missed the measured one by 4 percentage points in the median, but by 19 to 28 in copper, TiN and AuAl₂, and in an earlier test by 38 in VN."}, "notes": ["The spectrum is that of independent particles, without local fields or spin–orbit coupling. The free electrons' damping isn't calculated, but taken as 0.1 eV. The transitions between bands are smeared by 0.1 eV, and their lifetimes, which would smooth peaks and dips, are left out.", "A reflectance is a flat surface's at normal incidence, and the colour is that of its mirror reflection in daylight. They and ε are means over polarisations. The film is free-standing and has that mean ε, and the sunlight is AM1.5G. The sphere is far smaller than the wavelength, and a value for a range is a mean over photon energy.", "r²SCAN misplaces the f levels of La, so the transitions from or to them are unreliable.", "The lowest plasmon is taken as the first energy at which ε₁ rises through zero with an ε₂ under 2, or under 5 if that zero is sharp. The strongest peak of energy loss can lie far higher. Over 8 eV ε₁ often grazes zero, so the plasmon can be many eV wide, and another zero could have counted. Its energy hasn't been tested against measurement."], "structure": {"cell": {"a": 7.782, "c": 3.948}, "sites": [["La", "2a", 0, 0, 0], ["Pd", "8i", 0.1475, 0.607, 0], ["S", "4f", 0.2861, 0.2861, 0]], "relaxed_in": "r²SCAN", "starting_structure": "a calculated one from the Alexandria database"}, "values": {"unscreened_plasma_energy_of_free_electrons_eV": 2.63, "least_unscreened_plasma_energy_over_polarisations_eV": 1.95, "polarisation_of_plasmon_and_onset": "along c", "lowest_plasmon_eV": 14.76, "interband_onset_eV": null, "reflectance_percent": {"450 nm": 44, "550 nm": 47, "633 nm": 51, "650 nm": 51}, "permittivity_at_633_nm": {"ε1": 6.3, "ε2": 21}, "interband_ε2": {"0.5 eV": 14, "0.75 eV": 10, "1 eV": 9.2, "1.25 eV": 13, "1.5 eV": 21, "2 eV": 20, "3 eV": 11, "5 eV": 6.9}, "colour_CIELAB": {"L*": 75, "a*": 2, "b*": 4, "C*": 5}, "sunlight_absorbed_by_an_opaque_piece_percent": 53, "daylight_through_a_10_nm_film_percent": 26, "width_of_hyperbolic_range_eV": 0.0, "absorption_of_a_small_sphere_in_water_um2_per_um3": {"400 to 700 nm": 15, "700 to 1350 nm": 3.5}, "mean_interband_ε2_from_800_to_2500_nm": 13}, "ground_state": {"method": "r²SCAN", "program": "dft", "energy_above_hull_meV_per_atom": 130, "magnetic_order": "none"}, "notes_on_the_results": {"notes": ["The free electrons' plasma energy is 2.63 eV (1.9 across c and 3.6 along c). The plasmon is given for light polarised along c, where the crystal conducts best. That polarisation's ε₁ first rises through zero at 0.82 eV, but with an ε₂ of 9.5 that is too damped to count as a plasmon. The lowest zero that is sharp, or has little loss, is the plasmon at 14.76 eV.", "Up to 8 eV, the mean ε₂ of the transitions between bands has a local peak of 24 at 1.6 eV. For light polarised along c, the ε₂ of the transitions between bands is already over 1 at 0.3 eV, the lowest energy that is looked at, so no onset is given. A clear window, in which it stays under 1 just above the plasmon, is looked for only where the plasmon lies under 5 eV.", "The absorption of a small sphere of it in water has no strong, clear peak between 0.5 and 5 eV, but rises to 62 μm² per μm³ by 5 eV. The sphere's plasmon needs ε₁ near −3.5 and a small ε₂.", "From 4.80 eV to 5.17 eV, ε₁ is negative for one polarisation and positive for another, and that is the widest of several such stretches. But to count as hyperbolic it has to be larger in size than ε₂ in both, and no such range is 0.05 eV wide. Within that stretch it comes nearest at 5.06 eV, where ε is 0.55 + 6.2i across c and −0.64 + 7.3i along c."]}, "run_times": {"this_property": ["r²SCAN single point with independent-particle optics (14 atoms, 252 k-points, 63-point k-mesh for the optics, 231 bands, k·p interpolation between the k-points): 3.4 min on 4 vCPUs (AMD EPYC)."]}}